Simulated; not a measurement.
{"series": "Cl on the dangling bonds in a stack of HfO₂ on Si(001)", "what_changes": "the site", "about": "These values are gathered from the members' own records, and the series may have further members that aren't given here. A pair of members is compared in the methods that have both. The methods disagree on it if two put it in opposite orders, each by more than any stated margin, and it's otherwise too close to tell if one is within that margin. Signs are counted likewise. A percentage is null where the mean size is within the margin. Agreement between methods doesn't show that they're right.", "quantities": [{"quantity": "the binding energy against the free atoms or radicals, in eV, with the Fermi level at mid-gap in Si", "methods_and_checks": ["Plane-wave PAW DFT, with waves that fade out about a cutoff of 510 eV and end at 561, the one k-point (¼, ¼, ¼) and 0.01 eV of Gaussian smearing. The meta-GGA r²SCAN and the screened hybrid HSE06 each relaxed all the atoms, at a fixed lattice. The learned potential PET-MAD proposed the forms. Each defect is in its lowest held charge, and a group such as OH is whole unless a note says otherwise. A layer's band edges are calculated apart, in the same functional on a k-mesh, and lined up by the potential at its inner atoms. They are the bulk material's, and lack a thin layer's confinement, though a monolayer's are those of the lone sheet. A crystal's have r²SCAN's shift from spin–orbit coupling, which nothing else has, and a glass's lie in the tails of its bands. Against 10 measured activation energies of H₂'s reaction with dangling bonds and of the H's loss, with zero-point terms, HSE06 was 0.35 eV off on average (16% of their size). That missed our marks, but beat predicting no change between like cases. The others' mean misses were: HISS 0.36 eV (17%), r²SCAN 0.39 eV (18%). At the Si and Ge of a channel, its barriers counted from H₂ in the gas were on average 0.33 eV too low (21%), and its energies to free an H atom 0.48 eV too high (18%). Some of the measured barriers count from H₂ dissolved in the oxide, which could move that first error by 0.1 eV (6%) either way. Those are all in Si, SiGe, SiC or SiO₂, and no other material's, passivant's or step's energy was checked. r²SCAN's anharmonic X–H stretches were on average 2.6% from 12 measured ones, some of them on free surfaces. That failed our check, as it did no better between like cases than predicting no change. Against 10 measured levels of dangling bonds at Si and SiC under SiO₂, HSE06 was 0.58 eV off on average (28% of the gap). That failed our check, as it did no better between like cases than predicting no change. On Si its +1/0 levels were on average 0.31 eV too low (28%), and its 0/−1 levels 0.13 eV too high (12%). On SiC those of a C adatom over a second-layer C, which may not be the measured centre, were 2.01 eV too high (62%). Against 46 measured levels of main-group defects in bulk crystals, placed in the middle of such stacks' channels, HSE06 gave a value for 43, and was 0.13 eV off on average (7% of the gap). That missed our marks, but beat predicting no change between like cases. Against 24 measured levels of transition metals placed likewise, HSE06 was 0.18 eV off on average (13% of the gap). That passed our check. Against 9 measured levels in insulators, which are less surely assigned, HSE06 gave a value for 7, and was 0.54 eV off on average (8% of the insulator's calculated gap), mostly too low. That missed our marks, but beat predicting no change between like cases. Against 36 measured valence offsets at insulators, HSE06 was 0.73 eV off on average (36% of their size), mostly too low. That missed our marks, but beat predicting no change between like cases. HSE06's isotropic hyperfine couplings were a median of 22% from 9 measured ones. That missed our marks, but beat predicting no change between like cases. For HfO₂ on Si(001), the HSE06 barrier for holes from Si into amorphous HfO₂, as a mean over its interfaces, is 0.20 eV (8%) under the median of 6 laboratories' measurements, which span 0.6 eV. For HfO₂ on Si(001), the HSE06 barrier for electrons from the valence edge of Si into amorphous HfO₂, as a mean over its interfaces, is 0.07 eV (2%) under one laboratory's measurement. "], "members": [{"member": "a dangling bond on Si, backed by three Si, at H111, 0.6 Å into the Si from interface 1, the upper (001) face of Si under HfO₂", "note": "The stack was built round an H atom at this site, so a larger passivant may have less room than one that was there as the insulator grew. Bare: In r²SCAN charge +1 lies 0.39 eV lower, by its relaxation alone, once the defect has moved to a site nearby, which isn't counted here.", "HSE06": 3.04, "HISS": 3.08, "r²SCAN": 3.18}, {"member": "a dangling bond on Si, backed by three Si, at H124, 0.7 Å into the Si from interface 2, the lower (001) face of Si under HfO₂", "note": "At mid-gap HSE06 has the charge −1 when bare, and 0 with the passivant. The stack was built round an H atom at this site, so a larger passivant may have less room than one that was there as the insulator grew. In HSE06 the passivant isn't only a cap, as it also bonds to other atoms: in charge 0, Hf169. Such a charge's energies aren't those of one bond.", "HSE06": 3.62, "HISS": 3.84, "r²SCAN": 3.71}, {"member": "a dangling bond on Si, backed by two Si and one O, at H113, 0.5 Å into the Si from interface 1, the upper (001) face of Si under HfO₂", "note": "The stack was built round an H atom at this site, so a larger passivant may have less room than one that was there as the insulator grew. In HSE06 the passivant isn't only a cap, as it also bonds to other atoms: in charge 0, Hf146. Such a charge's energies aren't those of one bond.", "HSE06": 3.8, "HISS": 3.87, "r²SCAN": 3.97}, {"member": "a dangling bond on Si, backed by two Si and one O, at H122, 0.6 Å into the Si from interface 2, the lower (001) face of Si under HfO₂", "note": "The stack was built round an H atom at this site, so a larger passivant may have less room than one that was there as the insulator grew.", "HSE06": 4.06, "HISS": 4.15, "r²SCAN": 4.22}], "agreement": {"margin": 0.05, "all methods": {"on_each_member's_sign": {"agree": 4, "disagree": 0}, "on_each_pair's_order": {"agree": 5, "disagree": 0, "too_close_to_tell": 1}}, "HISS against HSE06": {"on_each_member's_sign": {"agree": 4, "disagree": 0}, "on_each_pair's_order": {"agree": 5, "disagree": 0, "too_close_to_tell": 1}, "mean_difference": 0.105, "mean_absolute_difference_as_percent_of_the_mean_size": 2.9, "mean_absolute_difference_in_changes_between_members_as_percent_of_their_mean_size": 17.3}, "r²SCAN against HSE06": {"on_each_member's_sign": {"agree": 4, "disagree": 0}, "on_each_pair's_order": {"agree": 6, "disagree": 0}, "mean_difference": 0.14, "mean_absolute_difference_as_percent_of_the_mean_size": 3.9, "mean_absolute_difference_in_changes_between_members_as_percent_of_their_mean_size": 8.0}}}, {"quantity": "the energy that passivation takes up, in eV, with atoms exchanged with their elements and the Fermi level at mid-gap in Si", "methods_and_checks": ["Plane-wave PAW DFT, with waves that fade out about a cutoff of 510 eV and end at 561, the one k-point (¼, ¼, ¼) and 0.01 eV of Gaussian smearing. The meta-GGA r²SCAN and the screened hybrid HSE06 each relaxed all the atoms, at a fixed lattice. The learned potential PET-MAD proposed the forms. Each defect is in its lowest held charge, and a group such as OH is whole unless a note says otherwise. A layer's band edges are calculated apart, in the same functional on a k-mesh, and lined up by the potential at its inner atoms. They are the bulk material's, and lack a thin layer's confinement, though a monolayer's are those of the lone sheet. A crystal's have r²SCAN's shift from spin–orbit coupling, which nothing else has, and a glass's lie in the tails of its bands. Against 10 measured activation energies of H₂'s reaction with dangling bonds and of the H's loss, with zero-point terms, HSE06 was 0.35 eV off on average (16% of their size). That missed our marks, but beat predicting no change between like cases. The others' mean misses were: HISS 0.36 eV (17%), r²SCAN 0.39 eV (18%). At the Si and Ge of a channel, its barriers counted from H₂ in the gas were on average 0.33 eV too low (21%), and its energies to free an H atom 0.48 eV too high (18%). Some of the measured barriers count from H₂ dissolved in the oxide, which could move that first error by 0.1 eV (6%) either way. Those are all in Si, SiGe, SiC or SiO₂, and no other material's, passivant's or step's energy was checked. r²SCAN's anharmonic X–H stretches were on average 2.6% from 12 measured ones, some of them on free surfaces. That failed our check, as it did no better between like cases than predicting no change. Against 10 measured levels of dangling bonds at Si and SiC under SiO₂, HSE06 was 0.58 eV off on average (28% of the gap). That failed our check, as it did no better between like cases than predicting no change. On Si its +1/0 levels were on average 0.31 eV too low (28%), and its 0/−1 levels 0.13 eV too high (12%). On SiC those of a C adatom over a second-layer C, which may not be the measured centre, were 2.01 eV too high (62%). Against 46 measured levels of main-group defects in bulk crystals, placed in the middle of such stacks' channels, HSE06 gave a value for 43, and was 0.13 eV off on average (7% of the gap). That missed our marks, but beat predicting no change between like cases. Against 24 measured levels of transition metals placed likewise, HSE06 was 0.18 eV off on average (13% of the gap). That passed our check. Against 9 measured levels in insulators, which are less surely assigned, HSE06 gave a value for 7, and was 0.54 eV off on average (8% of the insulator's calculated gap), mostly too low. That missed our marks, but beat predicting no change between like cases. Against 36 measured valence offsets at insulators, HSE06 was 0.73 eV off on average (36% of their size), mostly too low. That missed our marks, but beat predicting no change between like cases. HSE06's isotropic hyperfine couplings were a median of 22% from 9 measured ones. That missed our marks, but beat predicting no change between like cases. For HfO₂ on Si(001), the HSE06 barrier for holes from Si into amorphous HfO₂, as a mean over its interfaces, is 0.20 eV (8%) under the median of 6 laboratories' measurements, which span 0.6 eV. For HfO₂ on Si(001), the HSE06 barrier for electrons from the valence edge of Si into amorphous HfO₂, as a mean over its interfaces, is 0.07 eV (2%) under one laboratory's measurement. "], "members": [{"member": "a dangling bond on Si, backed by three Si, at H111, 0.6 Å into the Si from interface 1, the upper (001) face of Si under HfO₂", "note": "The stack was built round an H atom at this site, so a larger passivant may have less room than one that was there as the insulator grew. Bare: In r²SCAN charge +1 lies 0.39 eV lower, by its relaxation alone, once the defect has moved to a site nearby, which isn't counted here.", "HSE06": -1.73, "HISS": -1.87, "r²SCAN": -1.88}, {"member": "a dangling bond on Si, backed by three Si, at H124, 0.7 Å into the Si from interface 2, the lower (001) face of Si under HfO₂", "note": "At mid-gap HSE06 has the charge −1 when bare, and 0 with the passivant. The stack was built round an H atom at this site, so a larger passivant may have less room than one that was there as the insulator grew. In HSE06 the passivant isn't only a cap, as it also bonds to other atoms: in charge 0, Hf169. Such a charge's energies aren't those of one bond.", "HSE06": -2.32, "HISS": -2.63, "r²SCAN": -2.42}, {"member": "a dangling bond on Si, backed by two Si and one O, at H113, 0.5 Å into the Si from interface 1, the upper (001) face of Si under HfO₂", "note": "The stack was built round an H atom at this site, so a larger passivant may have less room than one that was there as the insulator grew. In HSE06 the passivant isn't only a cap, as it also bonds to other atoms: in charge 0, Hf146. Such a charge's energies aren't those of one bond.", "HSE06": -2.5, "HISS": -2.66, "r²SCAN": -2.67}, {"member": "a dangling bond on Si, backed by two Si and one O, at H122, 0.6 Å into the Si from interface 2, the lower (001) face of Si under HfO₂", "note": "The stack was built round an H atom at this site, so a larger passivant may have less room than one that was there as the insulator grew.", "HSE06": -2.75, "HISS": -2.95, "r²SCAN": -2.92}], "agreement": {"margin": 0.05, "all methods": {"on_each_member's_sign": {"agree": 4, "disagree": 0}, "on_each_pair's_order": {"agree": 5, "disagree": 0, "too_close_to_tell": 1}}, "HISS against HSE06": {"on_each_member's_sign": {"agree": 4, "disagree": 0}, "on_each_pair's_order": {"agree": 5, "disagree": 0, "too_close_to_tell": 1}, "mean_difference": -0.203, "mean_absolute_difference_as_percent_of_the_mean_size": 8.7, "mean_absolute_difference_in_changes_between_members_as_percent_of_their_mean_size": 17.0}, "r²SCAN against HSE06": {"on_each_member's_sign": {"agree": 4, "disagree": 0}, "on_each_pair's_order": {"agree": 6, "disagree": 0}, "mean_difference": -0.147, "mean_absolute_difference_as_percent_of_the_mean_size": 6.3, "mean_absolute_difference_in_changes_between_members_as_percent_of_their_mean_size": 7.1}}}]}